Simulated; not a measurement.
{"property": "capture of carriers at a defect's level", "host": "germanium", "formula": "Ge", "space_group": "Fd-3m", "defect": "As on a site of Ge next to Sb on a site of Ge", "symbol": "As_Ge–Sb_Ge", "level": "(+2/+1)", "method": "Every value is calculated by DFT, and not measured, in a plane-wave PAW program. The cell has 216 sites, on the measured lattice (at 298 K, doi:10.1107/S0021889875010965). Each charge's start came from a search of many sites, shapes and spins in r²SCAN and HSE06, on an earlier build. HSE06 relaxed those starts. To find two states that a downhill path joins, one charge's structure is then given the other charge and relaxed. There is no spin–orbit coupling, dispersion term, vibrational entropy or narrowing of the gap by vibrations.", "no_result_in_HSE06": "As_Ge–Sb_Ge(+1) has a carrier that is spread over the cell. When the lowest As_Ge–Sb_Ge(+2) was given an electron, a carrier stayed spread over the cell as it relaxed. No two localised states with their level in the gap were obtained. So it has no curves, which doesn't show that the real defect lacks this level.", "run_times": ["HSE06 relaxation and search for lower electronic states in the DFT code, 3 runs (216 atoms): 32 to 64 s each on one H100."]}